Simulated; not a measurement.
{"formula": "C30H32N2", "space_group": "P-1", "property": "band gap", "method": {"name": "HSE06, without phonons or spin–orbit coupling, but for the values that name the coupling", "program": "dft", "known_error": "In our tests on crystals of molecules or rare-gas atoms, HSE06's gap was 2 to 4.6 eV narrower than our G₀W₀'s and 3.8 narrower than one measured band gap, though 0.3 above one edge of absorption."}, "notes": ["HSE06's band edges were sought on its k-mesh, at points where the ground state's bands lie at or near their edges, and where its own levels pointed to a narrower gap. So a place that symmetry doesn't fix is usually taken from those bands, and is only rough.", "Coordinates of k are in the reciprocal axes of the conventional cell."], "structure": {"cell": {"a": 5.576, "b": 9.653, "c": 10.861, "alpha": 100.24, "beta": 100.88, "gamma": 90.48}, "sites": [["C", "2i", 0.0457, 0.3622, 0.2964], ["C", "2i", 0.0523, 0.4664, 0.2235], ["C", "2i", 0.1222, 0.4313, 0.7783], ["C", "2i", 0.1314, 0.997, 0.5349], ["C", "2i", 0.1353, 0.6412, 0.6311], ["C", "2i", 0.138, 0.7505, 0.5485], ["C", "2i", 0.2563, 0.062, 0.8917], ["C", "2i", 0.2894, 0.172, 0.9956], ["C", "2i", 0.3053, 0.4351, 0.7077], ["C", "2i", 0.3113, 0.5397, 0.6353], ["C", "2i", 0.3446, 0.7491, 0.063], ["C", "2i", 0.4002, 0.9171, 0.7057], ["C", "2i", 0.4234, 0.0445, 0.8098], ["C", "2i", 0.3778, 0.8596, 0.167], ["C", "2i", 0.4897, 0.2667, 0.0188], ["H", "2i", -0.0321, 0.7383, 0.4783], ["H", "2i", 0.1183, 0.3496, 0.8347], ["H", "2i", 0.1022, -0.013, 0.874], ["H", "2i", 0.1818, 0.2823, 0.298], ["H", "2i", 0.1592, 0.1836, 0.059], ["H", "2i", 0.1946, 0.4683, 0.168], ["H", "2i", 0.1938, 0.0997, 0.5934], ["H", "2i", 0.2509, 0.9739, 0.464], ["H", "2i", 0.1889, 0.6753, 0.0449], ["H", "2i", 0.2874, 0.73, 0.494], ["H", "2i", 0.246, 0.8729, 0.2298], ["H", "2i", 0.4442, 0.3572, 0.7103], ["H", "2i", 0.4567, 0.5441, 0.5824], ["H", "2i", 0.4289, 0.8246, 0.7513], ["H", "2i", 0.5184, 0.3524, 0.1002], ["H", "2i", 0.4522, 0.0788, 0.3488], ["N", "2i", 0.1606, 0.8948, 0.6206]], "relaxed_in": "r²SCAN+rVV10", "starting_structure": "a measured one from the Crystallography Open Database"}, "values": {"band_gap_eV": 4.58, "gap_type": "indirect", "valence_top_at": "zone-boundary point k = (0.5, −0.5, 0)", "conduction_bottom_at": "near k = (0.03, 0.41, 0.36)", "least_direct_gap_eV": 4.72, "least_direct_gap_at": "zone-boundary point k = (0.5, −0.5, 0)", "band_gap_with_spin_orbit_eV": 4.58}, "ground_state": {"method": "r²SCAN+rVV10", "program": "dft", "energy_above_hull_meV_per_atom": 152, "band_gap_eV": 3.57, "magnetic_order": "none"}, "notes_on_the_results": {"notes": ["Spin–orbit coupling doesn't change the gap in r²SCAN on this structure, and so is taken not to change HSE06's.", "The remaining notes are on the crystal's structure and ground state.", "Its volume ends 8% smaller than in the measured structure from which it began. The calculation leaves out thermal and zero-point expansion."]}, "run_times": {"this_property": ["HSE06 single point with band energies (64 atoms, 12 k-points, bands at 6 k-points): 30 s on 32 vCPUs (Intel Xeon).", "r²SCAN single point, 2 runs (64 atoms): 7 s (16 k-points) and 28 s (72 k-points) on 16 vCPUs (Intel Xeon).", "r²SCAN single point with band energies, 3 runs (64 atoms, 16 k-points): from 21 s (bands at 45 k-points) to 43 s (bands at 80 k-points) on 16 vCPUs (Intel Xeon), summing to 90 s.", "r²SCAN+SOC single point with band energies (64 atoms, 16 k-points, with a search for the band edges over many further k-points): 38 s on 16 vCPUs (Intel Xeon).", "Together these used 59 vCPU-minutes.", "Of these, the runs added for a study of the band edges with spin–orbit coupling (methods run: r²SCAN, r²SCAN+SOC) used 43 vCPU-minutes.", "A calculation may also rest on runs that weren't added for it."]}}